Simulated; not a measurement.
{"formula": "TmAl3(BO3)4", "space_group": "R32", "property": "lattice thermal conductivity", "of": {"temperature_K": 600}, "method": {"name": "the phonons' Boltzmann equation with three-phonon, four-phonon and isotope scattering, and wave-like tunnelling between branches, on forces from r²SCAN", "program": "Our DFT code, phono3py 4.13 and FourPhonon 1.3, with our own scripts for the force constants", "known_error": "In our test of r²SCAN near 300 K on 44 crystals that are bonded in three dimensions, it lay typically 13% above single crystals' measured values and 50% above polycrystals', and one in ten was off by a factor of 2."}, "notes": ["The conductivity is a mean over directions, for the perfect lattice as it is at 0 K, whether or not that survives to this temperature.", "The force constants were fitted to the forces in 70 randomly displaced supercells, with Born charges found by perturbation theory in our DFT code with r²SCAN.", "The strongest bonds set the cubic forces' share, which says little of a loosely held atom.", "The carriers' medians are weighted by the heat that each mode carries, and that of the free path needn't be the product of the other two. These medians follow whichever modes still carry the heat, so more scattering can raise them.", "Branches are counted from the lowest at each wavevector.", "The phonons' mesh has 375 wavevectors, and a listed mode's share of the heat is that of all its equivalent wavevectors together. The modes nearest Γ also stand for the longer waves that the mesh misses, so their shares, and those of the lowest frequencies, depend on the mesh.", "Tunnelling between branches is in the conductivity, and is left out of the shares of the heat and of the medians.", "The 4f levels of Tm, which scatter phonons and hold heat in a real crystal, are left out.", "An element's sites are numbered in the order in which the structure lists them.", "Wavevectors q are in the reciprocal axes of the conventional cell. After ≡ comes the shortest equivalent one.", "Our tests of these vibrations against measurement had no crystal with a partly filled 4f shell in the core.", "The remaining notes are on the crystal's structure and ground state.", "Tm is calculated as trivalent, with its 4f electrons held in the core, so their moment and levels are left out. Its PAW file is pslibrary's, regenerated with an added f projector that was set by agreement with VASP.", "Tm's empty 4f level may really lie below the conduction band, and narrow the gap.", "The gap in r²SCAN is usually too narrow, unless a real 4f level lies inside it."], "values": {"conductivity_W_per_m_K": 5.0, "conductivity_by_axis_W_per_m_K": {"a": 5.0, "b": 5.0, "c": 4.8}, "isotopically_pure_conductivity_W_per_m_K": 5.0, "conductivity_in_100_nm_grains_W_per_m_K": 4.5, "conductivity_by_axis_within_one_100_nm_grain_W_per_m_K": {"a": 4.6, "b": 4.6, "c": 4.2}, "frequency_below_which_heat_is_carried_in_100_nm_grains_cm-1": {"50%": 143, "90%": 415}, "percent_of_heat_by_the_lowest_three_branches_in_100_nm_grains": 40, "lattice_thermal_diffusivity_mm2_per_s": 1.3, "isochoric_heat_capacity_MJ_per_m3_K": 3.85, "heat_carriers": {"median_free_path_nm": 7.0, "median_speed_km_per_s": 3.1, "median_lifetime_ps": 2.0, "percent_of_heat_capacity_that_carries_half_the_heat": 2.8}, "frequency_below_which_heat_is_carried_cm-1": {"50%": 125, "90%": 374}, "percent_of_heat_by_frequency_cm-1": {"0 to 100": 43, "100 to 200": 29, "200 to 300": 13, "300 to 400": 6, "400 to 500": 4, "500 to 600": 2, "over 600": 4}, "percent_of_heat_by_branch": {"1": 18, "2": 17, "3": 12, "4": 10, "5": 10, "6": 8, "7 to 60": 26}, "modes_that_carry_the_most_heat": [{"branch": 2, "at": "q = (1/5, 0, 0)", "equivalent_wavevectors": 6, "frequency_cm-1": 42, "speed_km_per_s": 4.7, "lifetime_ps": 13, "percent_of_heat": 4.6}, {"branch": 1, "at": "q = (1/5, 0, 0)", "equivalent_wavevectors": 6, "frequency_cm-1": 33, "speed_km_per_s": 3.9, "lifetime_ps": 17, "percent_of_heat": 4.0}, {"branch": 3, "at": "q = (1/5, 0, 0)", "equivalent_wavevectors": 6, "frequency_cm-1": 69, "speed_km_per_s": 5.5, "lifetime_ps": 5.7, "percent_of_heat": 2.8}, {"branch": 3, "at": "q = (0, 0, 1/5)", "equivalent_wavevectors": 2, "frequency_cm-1": 67, "speed_km_per_s": 5.6, "lifetime_ps": 13, "percent_of_heat": 2.8}, {"branch": 1, "at": "q = (1/5, 0, 1/5)", "equivalent_wavevectors": 6, "frequency_cm-1": 45, "speed_km_per_s": 3.0, "lifetime_ps": 12, "percent_of_heat": 1.7}, {"branch": 2, "at": "q = (1/5, 0, 1/5)", "equivalent_wavevectors": 6, "frequency_cm-1": 56, "speed_km_per_s": 3.2, "lifetime_ps": 10, "percent_of_heat": 1.7}, {"branch": 3, "at": "q = (0, 1/5, 1/5)", "equivalent_wavevectors": 6, "frequency_cm-1": 84, "speed_km_per_s": 4.6, "lifetime_ps": 4.8, "percent_of_heat": 1.6}, {"branch": 2, "at": "q = (0, 0, 1/5)", "equivalent_wavevectors": 2, "frequency_cm-1": 39, "speed_km_per_s": 3.8, "lifetime_ps": 14, "percent_of_heat": 1.4}], "heat_capacity_weighted_anharmonic_linewidth_percent_of_frequency": 2.5, "cubic_forces_at_classical_thermal_displacements_percent_of_harmonic": 16, "four_phonon_percent_of_heat_carrying_phonons_scattering": 11, "tunnelling_percent_of_conductivity": 22}, "structure": {"cell": {"a": 9.261, "c": 7.19}, "sites": [["Tm", "3a", 0, 0, 0], ["Al", "9d", 0.4445, 0, 0], ["B", "3b", 0, 0, 0.5], ["B", "9e", 0.5562, 0, 0.5], ["O", "9e", 0.1488, 0, 0.5], ["O", "9e", 0.408, 0, 0.5], ["O", "18f", 0.0327, 0.8173, 0.186]], "relaxed_in": "r²SCAN", "starting_structure": "a measured one from the Crystallography Open Database"}, "ground_state": {"method": "r²SCAN", "program": "our DFT code", "energy_above_hull_meV_per_atom": 0, "magnetic_order_without_4f_moments": "none"}, "notes_on_the_results": {"notes": ["The conductivity would be 11% higher without four-phonon scattering, and unchanged in the relaxation-time approximation.", "Our own correction for the longest sound waves, which phono3py's mesh samples poorly, gives 8% of the conductivity.", "The grains' walls are taken to scatter every phonon. The conductivity in grains includes 1.1 W/(m K) of tunnelling, which was calculated again with the walls' scattering added to the modes' widths. The values by axis within one grain include tunnelling.", "Tunnelling isn't calculated again for the mean values without four-phonon scattering and with one isotope of each element, but is held at 1.1 W/(m K).", "By the fitted force constants, the lowest optical mode at Γ is 77 cm⁻¹, with 45% of its kinetic energy on Tm and 43% on O (24% on O2 and 14% on O3); and the lowest mode of the waves that double the cell, at q = (0, 1/2, 1) ≡ (1/2, 1/2, 0), is 67 cm⁻¹, moving the atoms mostly perpendicular to c, with 81% of its kinetic energy on Tm and 15% on O (11% on O3). A mode can be low because its atoms are heavy, so these shares needn't show which atom is held most loosely.", "A separate calculation of its harmonic spectrum, by frozen waves, found no imaginary mode at its own wavevectors."]}, "run_times": {"this_property": ["Drawing of randomly displaced supercells: 2 s on 4 vCPUs (AMD EPYC).", "Our DFT code, r²SCAN single point, 12 runs: from 15 s (80 atoms, 3 k-points) to 23 s (60 atoms, 2×2×2 k-mesh) on 4 vCPUs (AMD EPYC), summing to 3.7 min.", "Our DFT code, r²SCAN single point, 62 runs: from 5 s (100 atoms, 4 k-points) to 21 s (100 atoms, 9 k-points) on 16 vCPUs, summing to 11 min.", "Our DFT code, r²SCAN DFPT permittivity and Born charges with their ground state (20 atoms, 4×4×4 k-mesh): 51 s on 16 vCPUs (AMD EPYC).", "phono3py and FourPhonon, phonon Boltzmann transport with three-phonon scattering and randomly sampled four-phonon processes, after a fit of force constants to given forces (20 atoms, 375 three-phonon q-points): 3.4 min on 16 vCPUs (AMD EPYC).", "Together these used 4.4 vCPU-hours."]}}